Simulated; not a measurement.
{"formula": "La4ON2", "space_group": "R-3m", "property": "Bader charges", "method": {"name": "r²SCAN+rVV10, with Bader's analysis of the density", "program": "our DFT code", "known_error": "In our tests on over 100 crystals, our DFT code's and VASP's mean charges of an element differed by 0.01 e in the median, and by about 0.3 e at most, in perchlorates, where our DFT code's match a calculation with all the electrons."}, "notes": ["Sites are numbered by element in the order of the structure's list, and are given only where an element's atoms differ by 0.05 e or more.", "A Bader charge is not an oxidation state: in a salt it's usually smaller, and in an alloy it also counts how the atoms share the space.", "Our own script averages the atoms' charges, and gives any maximum of the density on a bond between two like atoms of a non-metal or metalloid to those atoms.", "Electrons between the atoms, as in an electride, count as an atom's unless the density has a maximum there."], "caution": "The crystal's structure or ground state is in some doubt; see the notes after the results.", "structure": {"cell": {"a": 3.672, "c": 38.075}, "sites": [["La", "6c", 0, 0, 0.1167], ["La", "6c", 0, 0, 0.2926], ["O", "3a", 0, 0, 0], ["N", "6c", 0, 0, 0.4119]], "relaxed_in": "r²SCAN+rVV10", "starting_structure": "a calculated one from the Alexandria database"}, "values": {"mean_charges_e": {"La": 1.31, "O": -1.47, "N": -1.89}, "charges_of_unlike_sites_e": {"La1": 0.97, "La2": 1.66}, "mean_basin_volumes_Å3": {"La": 25.4, "O": 14.2, "N": 16.3}}, "ground_state": {"method": "r²SCAN+rVV10", "program": "our DFT code", "energy_above_hull_meV_per_atom": 32, "magnetic_order": "ferromagnetic", "kind_of_order_is_decided_in_this_method": false}, "notes_on_the_results": {"notes": ["The remaining notes are on the crystal's structure and ground state.", "The magnetic order is undecided, since a rougher run with opposed spins, which are slight within the atomic spheres, ended near or below parallel spins and wasn't followed up. DFT often gives a metal weak moments that the real one lacks, so this one's may not be real."]}, "run_times": {"this_property": ["Our DFT code, r²SCAN+rVV10 single point with Bader charges (7 atoms, 675 k-points, spin-polarised): 21 s on 16 vCPUs (AMD EPYC)."]}}